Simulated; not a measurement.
{"material": "amorphous Si₇₇H₂₃ at 2.068 g/cm³", "family": "covalent amorphous films", "design": {"base": "Si", "second": "H", "second_percent": 23, "third": null, "third_percent": 0, "fourth": null, "fourth_percent": 0, "packing": 93}, "nominal_atomic_percent": {"H": 23.0, "Si": 77.0}, "method": "One cell of this glass, which learned potentials quenched from the melt and DFT then relaxed. One cell's values scatter about the glass's. Springs hindered gas molecules from forming while it was hot, and where there is Si they also hinder any O from bonding to C or H. The density is an input. So fast a quench leaves far more dangling bonds than a real film has, and the composition may really crystallise or unmix. VASP then calculated the cells in r²SCAN+rVV10 at one k-point, without spin. A cell counts as relaxed if no force is over 0.15 eV/Å. A learned potential proposes how the ions follow a strain or a field, and directions in which it slides are pinned. That can leave one cell's modulus a fifth too high. The moduli are Voigt's averages, an upper bound. Neighbours are counted within 0.4 Å of the sum of their covalent radii but not across four-membered rings, and their means are over the atoms other than hydrogen. The mean bond length averages each kind of bond's median, and leaves out bonds to hydrogen. The formation energy is from the elements' crystals and molecules, whose runs had their own cutoff and k-meshes, with no correction. The electrons' responses are plain r²SCAN's. The spectrum is of independent electrons on a finer mesh, with the empty bands raised by HSE06's shift. The index is at 633 nm, from ε∞ in a finite field, with that spectrum's dispersion. A defect's absorption can pull a cell's index below √ε∞.", "check_against_measurements": {"summary": "Against measurements on deposited films, at their measured densities, this method's mean error, and its root-mean-square error in a change, were: Young's modulus 15% high and 31% (9 cases, and 4 with no value); index 31% high and 76% (10 cases, and 7 with no value); dielectric constant κ 4% low and 23% (13 cases, and 1 with no value). Over amorphous materials of all sorts, they were 1% high and 2% for 50 bond lengths, and 1% high and 13% for 53 coordination numbers. The index did no better than predicting no change. No formation energy or thermal conductivity was compared.", "properties": {"Young's modulus": {"bar": "missed, with an error in a change of 31%, against a bar of 22% and 143% for predicting no change", "least_change_taken_as_resolved": "37%"}, "dielectric constant κ": {"bar": "missed, with an error in a change of 23%, against a bar of 15% and 40% for predicting no change", "least_change_taken_as_resolved": "27%"}, "mean bond length": {"bar": "missed, with an error in a change of 2.7% among films, against a bar of 2% and 22% for predicting no change", "least_change_taken_as_resolved": "4%"}, "mean coordination number": {"bar": "missed, with an error in a change of 13% (15% among films), against a bar of 10% and 69% for predicting no change", "least_change_taken_as_resolved": "17%"}}, "failed": {"refractive index": "an error in a change of 76%, against a bar of 3.5% and 18% for predicting no change"}}, "atoms_in_the_cell": {"H": 28, "Si": 94}, "density_g_per_cm3": 2.068, "youngs_modulus_gpa": 81.377, "mean_coordination": 3.957, "mean_bond_length_angstrom": 2.347, "formation_energy_ev_per_atom": 0.21, "pressure_gpa": 0.522, "bulk_modulus_gpa": 54.672, "shear_modulus_gpa": 32.501, "hse06_gap_between_levels_at_gamma_ev": 0.284, "failures": ["It gave no response to a field. Its gap in r²SCAN is under 0.25 eV, which is too narrow for a finite field."], "structure_from_the_learned_potential": {"cubic_cell_side_angstrom": 12.892, "positions_angstrom": {"H": [[4.089, 0.66, 7.175], [6.676, 6.76, 6.9], [2.482, 12.493, 8.482], [9.076, 3.555, 8.48], [8.951, 0.046, 8.89], [3.032, 1.735, 4.241], [5.419, 1.647, 2.859], [8.549, 7.524, 7.275], [11.527, 12.654, 7.059], [9.749, 1.65, 6.748], [2.189, 12.72, 5.729], [12.253, 12.493, 3.131], [5.203, 1.847, 5.474], [11.966, 12.254, 9.984], [0.956, 1.489, 9.471], [6.836, 2.575, 7.089], [4.156, 1.966, 10.273], [5.114, 12.069, 8.789], [0.406, 2.375, 7.554], [1.261, 3.434, 10.044], [6.931, 2.125, 8.985], [9.06, 1.984, 10.094], [6.478, 0.398, 7.333], [3.934, 3.532, 7.084], [7.125, 4.778, 8.111], [11.687, 3.009, 9.239], [5.298, 4.348, 9.378], [12.579, 0.83, 5.126]], "Si": [[3.453, 2.13, 11.591], [0.485, 3.135, 3.226], [0.557, 11.869, 0.506], [1.806, 12.372, 11.518], [6.988, 4.432, 4.685], [6.72, 7.898, 3.319], [12.436, 6.248, 5.405], [1.199, 9.618, 8.624], [1.832, 9.547, 6.367], [12.195, 5.586, 0.557], [11.082, 9.463, 6.986], [9.903, 1.667, 3.265], [7.662, 3.03, 0.88], [12.799, 5.496, 7.582], [4.079, 10.249, 10.37], [10.329, 6.081, 4.377], [11.706, 6.741, 9.237], [7.862, 10.197, 8.94], [5.505, 11.457, 11.813], [4.615, 8.512, 8.876], [12.156, 3.283, 7.85], [12.677, 5.739, 11.111], [5.183, 12.58, 7.401], [6.391, 0.511, 2.843], [8.973, 8.649, 6.404], [9.437, 6.344, 9.497], [7.308, 3.91, 11.638], [8.925, 7.912, 4.229], [12.204, 9.304, 3.487], [3.185, 11.184, 3.113], [0.487, 9.557, 12.781], [10.093, 9.003, 2.551], [4.029, 4.165, 2.592], [3.8, 4.986, 6.768], [2.131, 5.837, 8.278], [9.202, 5.218, 11.537], [10.558, 2.804, 6.249], [11.292, 9.551, 11.452], [8.839, 11.967, 10.022], [8.159, 8.195, 10.058], [10.364, 5.688, 2.042], [8.021, 0.993, 4.484], [5.501, 5.039, 10.686], [1.792, 4.817, 10.331], [11.202, 4.022, 11.606], [6.899, 10.093, 2.478], [2.471, 7.859, 9.444], [3.697, 7.898, 0.558], [5.434, 10.806, 5.904], [3.804, 0.023, 12.665], [7.607, 0.675, 0.813], [10.952, 11.779, 10.979], [11.836, 1.967, 4.521], [11.085, 11.636, 6.063], [7.59, 2.059, 10.308], [6.918, 9.915, 0.131], [3.115, 8.899, 2.613], [1.026, 5.314, 3.895], [9.65, 12.856, 1.689], [11.36, 12.873, 0.071], [3.287, 5.424, 4.489], [9.036, 8.847, 12.193], [2.597, 2.141, 2.872], [9.145, 4.56, 5.637], [2.292, 11.427, 9.504], [11.889, 9.037, 9.164], [8.903, 11.864, 5.261], [3.536, 4.497, 11.824], [3.163, 5.62, 0.944], [12.158, 3.307, 1.182], [0.892, 8.539, 1.983], [9.023, 10.975, 3.025], [6.575, 2.388, 5.647], [1.819, 11.466, 5.008], [6.846, 6.531, 1.416], [12.226, 2.008, 12.197], [4.585, 7.5, 4.522], [5.772, 5.993, 5.997], [1.247, 1.635, 10.919], [2.506, 8.821, 11.641], [8.598, 4.854, 7.926], [6.405, 4.376, 2.365], [5.407, 11.452, 3.616], [12.524, 11.494, 4.205], [6.003, 7.3, 10.383], [4.14, 8.906, 6.44], [12.759, 8.496, 5.595], [2.456, 12.884, 1.685], [9.837, 3.424, 1.739], [8.989, 6.767, 0.502], [1.082, 6.249, 1.78], [7.229, 0.056, 11.441], [5.829, 7.89, 12.67], [7.61, 10.481, 6.655]]}}, "structure_relaxed_by_dft": {"cubic_cell_side_angstrom": 12.892, "positions_angstrom": {"H": [[4.235, 0.661, 7.361], [6.691, 6.668, 6.975], [2.507, 12.508, 8.496], [9.151, 3.544, 8.512], [9.012, 0.064, 8.86], [2.904, 1.794, 4.247], [5.4, 1.673, 2.831], [8.686, 7.438, 7.16], [11.542, 12.685, 7.065], [9.743, 1.632, 6.686], [2.194, 12.754, 5.781], [12.301, 12.516, 3.113], [5.161, 1.815, 5.462], [12.002, 12.253, 10.026], [0.946, 1.57, 9.495], [6.804, 2.557, 7.092], [4.167, 1.999, 10.26], [5.263, 11.909, 8.833], [0.387, 2.334, 7.538], [1.288, 3.492, 10.026], [6.998, 2.077, 8.949], [9.096, 1.941, 10.166], [6.635, 0.314, 7.403], [3.886, 3.479, 7.114], [7.127, 4.704, 8.159], [11.683, 2.973, 9.257], [5.253, 4.295, 9.37], [12.568, 0.867, 5.089]], "Si": [[3.465, 2.162, 11.585], [0.434, 3.197, 3.161], [0.55, 11.861, 0.504], [1.801, 12.375, 11.529], [6.964, 4.406, 4.693], [6.678, 7.908, 3.277], [12.416, 6.27, 5.427], [1.164, 9.638, 8.628], [1.825, 9.575, 6.382], [12.194, 5.661, 0.555], [11.093, 9.496, 6.942], [9.87, 1.689, 3.281], [7.626, 3.03, 0.874], [12.801, 5.468, 7.586], [4.048, 10.246, 10.372], [10.309, 6.108, 4.398], [11.703, 6.736, 9.224], [8.061, 10.132, 8.862], [5.476, 11.447, 11.844], [4.593, 8.538, 8.842], [12.147, 3.253, 7.861], [12.679, 5.761, 11.113], [5.31, 12.537, 7.483], [6.371, 0.53, 2.822], [9.02, 8.615, 6.314], [9.434, 6.333, 9.499], [7.304, 3.89, 11.612], [8.923, 7.947, 4.09], [12.207, 9.327, 3.468], [3.154, 11.203, 3.139], [0.465, 9.545, 12.775], [10.127, 9.069, 2.446], [3.996, 4.176, 2.623], [3.801, 4.935, 6.783], [2.137, 5.852, 8.264], [9.204, 5.188, 11.537], [10.547, 2.816, 6.239], [11.285, 9.523, 11.456], [8.891, 11.975, 9.984], [8.164, 8.178, 10.122], [10.342, 5.755, 2.033], [7.993, 0.986, 4.491], [5.507, 5.034, 10.648], [1.82, 4.857, 10.351], [11.246, 4.003, 11.604], [6.891, 10.119, 2.485], [2.449, 7.873, 9.42], [3.699, 7.947, 0.575], [5.406, 10.812, 5.898], [3.796, 0.049, 12.676], [7.606, 0.66, 0.796], [10.966, 11.768, 10.999], [11.828, 2.012, 4.496], [11.084, 11.685, 6.054], [7.608, 2.026, 10.299], [6.91, 9.9, 0.147], [3.109, 8.918, 2.636], [1.004, 5.335, 3.917], [9.64, 12.863, 1.713], [11.352, 12.866, 0.098], [3.269, 5.428, 4.52], [9.054, 8.853, 12.275], [2.546, 2.165, 2.836], [9.117, 4.566, 5.647], [2.27, 11.44, 9.51], [11.852, 9.044, 9.144], [8.885, 11.859, 5.274], [3.562, 4.534, 11.853], [3.179, 5.66, 0.97], [12.053, 3.347, 1.142], [0.895, 8.565, 1.972], [9.023, 10.981, 3.051], [6.535, 2.363, 5.646], [1.809, 11.511, 5.043], [6.791, 6.509, 1.372], [12.24, 1.985, 12.211], [4.616, 7.467, 4.552], [5.772, 5.971, 6.023], [1.268, 1.63, 10.944], [2.472, 8.789, 11.636], [8.597, 4.818, 7.949], [6.36, 4.368, 2.365], [5.386, 11.477, 3.612], [12.531, 11.512, 4.193], [5.983, 7.3, 10.318], [4.118, 8.91, 6.419], [12.774, 8.514, 5.573], [2.44, 12.889, 1.695], [9.771, 3.468, 1.789], [8.934, 6.723, 0.47], [1.091, 6.267, 1.808], [7.218, 0.015, 11.409], [5.799, 7.884, 12.622], [7.584, 10.407, 6.602]]}}, "run_times": ["melt and quenches on learned NEPs in LAMMPS, and an anneal on PET-MAD-S 1.6, 6 runs (121 to 122 atoms): 4,184 to 5,518 s each on 4 vCPUs (AMD EPYC).", "r²SCAN+rVV10 relaxation in VASP, 6 runs (121 to 122 atoms): 327 to 1,004 s each on 16 vCPUs (AMD EPYC, Intel Xeon).", "r²SCAN response to a field in VASP, 2 runs (121 atoms): 948 to 1,074 s each on 16 vCPUs (AMD EPYC).", "r²SCAN+rVV10 force constants in VASP, with no result: 427 s on 16 vCPUs (AMD EPYC).", "r²SCAN+rVV10 elastic constants in VASP, 6 runs (121 to 122 atoms): 613 to 912 s each on 16 vCPUs (AMD EPYC, Intel Xeon).", "HSE06 levels in VASP, 4 runs (121 to 122 atoms): 68 to 95 s each on 16 vCPUs (AMD EPYC, Intel Xeon).", "r²SCAN optical spectrum in VASP, 4 runs (121 to 122 atoms): 328 to 491 s each on 16 vCPUs (AMD EPYC, Intel Xeon).", "r²SCAN response to a field in VASP, with no result, 2 runs: 67 to 86 s each on 16 vCPUs (AMD EPYC).", "r²SCAN+rVV10 force constants in VASP (121 atoms): 764 s on 16 vCPUs (AMD EPYC)."]}